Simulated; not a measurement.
{"material": "amorphous Ge₇Se₈₆S₇", "family": "selector and phase-change alloys", "design": {"base": "Se", "second": "Ge", "second_percent": 7, "third": "S", "third_percent": 7, "fourth": null, "fourth_percent": 0}, "nominal_atomic_percent": {"Ge": 7.0, "S": 7.0, "Se": 86.0}, "method": "One cell of this glass, which learned potentials quenched from the melt and DFT then relaxed. One cell's values scatter about the glass's. The melts were cooled under a load, which was chosen to bring six trial glasses near their measured densities. So fast a quench leaves more disorder than a real glass has, and the composition may really crystallise or unmix. VASP then calculated the cells in r²SCAN+rVV10 at one k-point, without spin. A cell counts as relaxed if no force is over 0.15 eV/Å. A learned potential proposes how the ions follow a strain or a field, and directions in which it slides are pinned. That can leave one cell's modulus a fifth too high. The moduli are Voigt's averages, an upper bound. Neighbours are counted within 0.4 Å of the sum of their covalent radii but not across four-membered rings, and their means are over the atoms. The mean bond length averages each kind of bond's median. The formation energy is from the elements' crystals and molecules, whose runs had their own cutoff and k-meshes, with no correction. The electrons' responses are plain r²SCAN's. The spectrum is of independent electrons on a finer mesh, with the empty bands raised by HSE06's shift. Tauc's line is fitted where α is 100,000 to 400,000 per cm. The index is at 1550 nm, from that spectrum alone. The index leaves out the defects' absorption, below the Tauc gap or under 0.25 eV in r²SCAN. A nearly gapless cell's index can be a fifth from the others'.", "check_against_measurements": {"summary": "Against measurements on chalcogenide films and glasses, this method's mean error, and its root-mean-square error in a change, were: density 3% low and 4% (32 cases, and 1 with no value); Young's modulus 14% low and 20% (32 cases); index 7% high and 11% (18 cases); dielectric constant κ 4% high and 24% (8 cases, and 2 with no value); Tauc gap 22% low and 29% (27 cases). Over amorphous materials of all sorts, they were 1% high and 2% for 50 bond lengths, and 1% high and 13% for 53 coordination numbers. Between like materials the Tauc gap did no better than predicting no change. There were too few cases to judge dielectric constant κ. No formation energy or thermal conductivity was compared.", "properties": {"density": {"bar": "met", "least_change_taken_as_resolved": "10%"}, "Young's modulus": {"bar": "missed, with an error in a change of 20%, against a bar of 13% and 44% for predicting no change", "least_change_taken_as_resolved": "22%"}, "refractive index": {"bar": "missed, with an error in a change of 11%, against a bar of 3.5% and 22% for predicting no change", "least_change_taken_as_resolved": "13%"}, "mean bond length": {"bar": "missed, with an error in a change of 2.7% among films, against a bar of 2% and 22% for predicting no change", "least_change_taken_as_resolved": "4%"}, "mean coordination number": {"bar": "missed, with an error in a change of 13% (15% among films), against a bar of 10% and 69% for predicting no change", "least_change_taken_as_resolved": "17%"}}, "failed": {"Tauc gap, between like materials": "an error in a change of 29%, against a bar of 9% and 24% for predicting no change"}}, "atoms_in_the_cell": {"Ge": 7, "S": 7, "Se": 86}, "density_g_per_cm3": 4.091, "youngs_modulus_gpa": 12.981, "mean_coordination": 2.14, "mean_bond_length_angstrom": 2.351, "formation_energy_ev_per_atom": 0.029, "static_dielectric_constant": 8.106, "refractive_index": 2.594, "tauc_gap_ev": 1.576, "bulk_modulus_gpa": 11.318, "shear_modulus_gpa": 4.959, "electronic_dielectric_constant": 6.642, "hse06_gap_between_levels_at_gamma_ev": 1.876, "failures": [], "structure_from_the_learned_potential": {"cubic_cell_side_angstrom": 14.546, "positions_angstrom": {"Ge": [[10.747, 10.264, 2.709], [8.015, 5.44, 13.618], [0.967, 10.851, 6.726], [11.357, 1.917, 6.268], [13.996, 1.825, 1.32], [13.736, 14.022, 5.83], [2.15, 8.903, 8.786]], "S": [[8.014, 4.952, 1.277], [13.941, 12.325, 7.296], [5.031, 8.94, 0.861], [3.266, 14.54, 5.304], [11.512, 14.255, 6.009], [4.222, 1.507, 6.288], [0.285, 8.851, 7.531]], "Se": [[13.288, 6.37, 2.926], [2.547, 11.706, 13.08], [14.242, 7.135, 4.934], [3.653, 7.775, 14.117], [5.648, 10.813, 14.427], [6.568, 5.225, 6.681], [0.923, 0.41, 0.051], [13.896, 8.7, 11.348], [4.672, 7.791, 6.506], [11.529, 11.719, 12.056], [7.477, 2.817, 0.974], [7.343, 9.757, 3.392], [1.151, 14.263, 10.714], [4.416, 3.206, 9.536], [1.012, 3.175, 2.522], [2.767, 7.897, 3.091], [11.644, 0.254, 9.551], [10.225, 11.004, 6.191], [9.35, 1.482, 1.518], [12.423, 3.077, 0.036], [8.812, 0.876, 3.714], [7.7, 14.124, 8.481], [10.558, 5.294, 10.977], [1.433, 2.966, 12.334], [0.489, 11.485, 14.094], [2.942, 11.014, 8.02], [8.681, 7.651, 13.013], [11.594, 4.888, 3.682], [11.308, 1.023, 11.766], [11.994, 10.424, 4.723], [3.957, 12.373, 0.329], [5.818, 4.94, 12.742], [4.922, 7.048, 12.293], [12.316, 6.221, 8.624], [4.956, 3.81, 3.608], [4.134, 1.391, 13.107], [9.035, 12.654, 9.793], [7.967, 8.311, 1.628], [3.583, 3.462, 5.418], [4.072, 2.947, 0.321], [13.801, 8.318, 13.685], [6.753, 8.709, 7.204], [9.469, 3.868, 12.584], [7.565, 11.82, 11.401], [5.988, 14.519, 13.389], [12.054, 11.526, 1.208], [4.807, 13.529, 4.079], [3.71, 7.115, 8.51], [12.361, 6.559, 14.067], [13.774, 4.663, 13.472], [10.366, 11.715, 14.046], [0.169, 1.408, 6.818], [10.947, 9.499, 11.299], [1.206, 11.021, 4.357], [6.817, 5.224, 4.433], [9.987, 9.198, 7.602], [6.151, 10.473, 8.565], [12.527, 0.491, 2.612], [1.939, 6.481, 4.772], [1.094, 4.759, 9.015], [8.715, 11.535, 2.722], [2.903, 1.862, 2.087], [11.786, 9.561, 9.13], [2.602, 0.109, 8.905], [10.245, 7.983, 2.187], [9.481, 2.719, 5.003], [7.872, 13.412, 6.268], [6.656, 3.789, 9.641], [3.282, 10.005, 4.0], [14.516, 1.728, 10.938], [4.591, 0.826, 9.857], [9.41, 0.139, 12.804], [6.829, 9.686, 10.697], [8.883, 6.915, 10.757], [10.488, 5.442, 7.312], [7.569, 3.197, 7.561], [13.955, 13.518, 13.502], [10.685, 2.204, 8.557], [5.973, 12.147, 5.599], [10.507, 6.394, 5.17], [7.45, 1.22, 11.955], [14.229, 13.654, 3.503], [13.398, 4.155, 9.147], [1.777, 8.568, 11.093], [13.394, 2.914, 5.544], [1.679, 5.151, 11.243]]}}, "structure_relaxed_by_dft": {"cubic_cell_side_angstrom": 14.509, "positions_angstrom": {"Ge": [[10.732, 10.176, 2.695], [8.075, 5.334, 13.593], [0.936, 10.855, 6.664], [11.279, 1.946, 6.275], [13.978, 1.809, 1.353], [13.683, 14.041, 5.828], [2.172, 8.899, 8.706]], "S": [[8.084, 4.819, 1.297], [13.918, 12.353, 7.298], [4.961, 8.885, 0.851], [3.321, 0.15, 5.376], [11.457, 14.245, 6.05], [4.234, 1.713, 6.323], [0.25, 8.87, 7.528]], "Se": [[13.205, 6.293, 2.886], [2.58, 11.709, 12.96], [14.167, 7.171, 4.843], [3.727, 7.748, 13.918], [5.644, 10.808, 14.499], [6.546, 5.208, 6.655], [0.926, 0.41, 0.04], [13.907, 8.65, 11.143], [4.648, 7.813, 6.437], [11.552, 11.607, 12.033], [7.495, 2.7, 0.955], [7.357, 9.636, 3.455], [1.115, 14.235, 10.709], [4.31, 3.222, 9.563], [1.085, 3.082, 2.557], [2.794, 7.915, 3.091], [11.607, 0.237, 9.568], [10.211, 11.088, 6.11], [9.337, 1.326, 1.522], [12.35, 3.093, 0.169], [8.746, 0.812, 3.747], [7.653, 14.125, 8.739], [10.607, 5.257, 10.913], [1.459, 2.926, 12.312], [0.516, 11.449, 13.964], [2.982, 10.97, 7.844], [8.683, 7.559, 12.945], [11.51, 4.844, 3.722], [11.338, 0.98, 11.808], [11.972, 10.286, 4.743], [3.924, 12.347, 0.318], [5.866, 4.783, 12.778], [5.074, 6.908, 12.206], [12.313, 6.227, 8.553], [5.04, 3.844, 3.529], [4.126, 1.367, 12.987], [8.968, 12.595, 9.948], [7.894, 8.256, 1.64], [3.608, 3.592, 5.298], [4.082, 2.864, 0.327], [13.789, 8.329, 13.519], [6.717, 8.75, 7.14], [9.576, 3.823, 12.542], [7.443, 11.658, 11.474], [6.005, 14.464, 13.232], [12.052, 11.456, 1.203], [4.888, 13.641, 4.184], [3.72, 7.104, 8.439], [12.312, 6.6, 13.84], [13.632, 4.615, 13.375], [10.385, 11.739, 14.014], [0.153, 1.483, 6.764], [10.892, 9.423, 11.215], [1.17, 10.989, 4.286], [6.894, 5.257, 4.421], [9.825, 9.342, 7.57], [6.074, 10.463, 8.567], [12.464, 0.465, 2.598], [1.92, 6.536, 4.78], [1.124, 4.778, 9.062], [8.707, 11.442, 2.781], [2.946, 1.741, 2.082], [11.693, 9.541, 9.037], [2.511, 0.084, 8.853], [10.185, 7.902, 2.149], [9.364, 2.689, 5.017], [7.872, 13.486, 6.473], [6.565, 3.82, 9.658], [3.289, 10.012, 4.02], [14.435, 1.735, 10.934], [4.512, 0.834, 9.757], [9.365, 0.189, 12.823], [6.738, 9.554, 10.66], [8.851, 6.789, 10.693], [10.426, 5.473, 7.32], [7.515, 3.182, 7.607], [13.903, 13.493, 13.448], [10.718, 2.24, 8.607], [6.005, 12.23, 5.684], [10.412, 6.396, 5.163], [7.466, 1.331, 11.9], [14.157, 13.586, 3.517], [13.38, 4.127, 9.039], [1.819, 8.538, 11.02], [13.287, 2.98, 5.495], [1.571, 5.155, 11.31]]}}, "run_times": ["melt and quench on a learned NEP in LAMMPS, and an anneal on PET-MAD-S 1.6, 6 runs (100 atoms): 1,129 to 1,425 s each on 4 vCPUs (AMD EPYC).", "r²SCAN+rVV10 relaxation in VASP, 6 runs (100 atoms): 689 to 2,756 s each on 16 vCPUs (AMD EPYC).", "r²SCAN response to a field in VASP, 3 runs (100 atoms): 1,428 to 2,305 s each on 16 vCPUs (AMD EPYC, Intel Xeon).", "r²SCAN+rVV10 force constants in VASP, 3 runs (100 atoms): 704 to 1,125 s each on 16 vCPUs (AMD EPYC, Intel Xeon).", "r²SCAN+rVV10 elastic constants in VASP, 6 runs (100 atoms): 873 to 1,684 s each on 16 vCPUs (AMD EPYC, Intel Xeon).", "HSE06 levels in VASP, 4 runs (100 atoms): 215 to 269 s each on 16 vCPUs (AMD EPYC, Intel Xeon).", "r²SCAN optical spectrum in VASP, 4 runs (100 atoms): 523 to 1,431 s each on 16 vCPUs (AMD EPYC, Intel Xeon).", "r²SCAN response to a field in VASP, with no result: 273 s on 16 vCPUs (AMD EPYC)."]}